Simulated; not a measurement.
{"formula": "BiCuOSe", "space_group": "P4/nmm", "property": "the elastic constants, and the bulk, shear and Young's moduli", "method": {"name": "small strains, starting from the crystal as relaxed in RPBE", "program": "our DFT code", "run_in": "RPBE", "as_run": ["Our DFT code strained the relaxed crystal, in RPBE."], "in_general": "The cell is strained slightly along each independent direction, its atoms are relaxed, and the elastic constants are read from the stresses, in the ground state's own method and magnetic order. The moduli are Hill's means for a dense polycrystal at 0 K. They say how a perfect crystal gives at first, and nothing of when it yields or breaks. Our DFT code, VASP or ABINIT gives the forces and stresses, and our own scripts fit the constants to them. Outside our DFT code they also relax the atoms, and they correct VASP's stress for its cutoff."}, "notes": ["Our DFT code strained the relaxed crystal, in RPBE."], "values": {"bulk_modulus_in_GPa": 67, "shear_modulus_in_GPa": 24, "Young's_modulus_in_GPa": 65}, "structure": {"origin_choice": 2, "cell": {"a": 3.99, "c": 9.242}, "sites": [["Bi", "2c", 0.25, 0.25, 0.3621], ["Cu", "2a", 0.75, 0.25, 0], ["O", "2b", 0.75, 0.25, 0.5], ["Se", "2c", 0.25, 0.25, 0.8277]], "relaxed_in": "RPBE", "starting_structure": "a calculated one from the Materials Project"}, "notes_on_the_results": {"notes": ["Elastic constants in GPa (atoms relaxed under strains of about 1%, x along a and y in the plane of a and b): C₁₁ = 123, C₁₂ = 50.1, C₁₃ = 45.6, C₃₃ = 83.3, C₄₄ = 15.6, C₆₆ = 35.3.", "A polycrystal, by Hill's mean: bulk modulus 66.6 GPa, shear modulus 24.1 GPa, Young's modulus 64.5 GPa, Poisson's ratio 0.34."]}, "run_times": {"this_calculation": ["Our DFT code, RPBE relaxation in a fixed cell for the elastic constants, 5 runs (8 atoms, 2,312 k-points): from 14 s (3 steps) to 73 s (4 steps) on 16 vCPUs, summing to 4.5 min.", "Our DFT code, RPBE single point for the elastic constants (8 atoms, 2,312 k-points): 19 s on 4 vCPUs (AMD EPYC).", "Together these used 74 vCPU-minutes."]}}